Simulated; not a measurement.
{"formula": "OsSi", "space_group": "P2_13", "property": "second-order optical susceptibility", "method": {"name": "r²SCAN perturbation theory to third order, for the electrons at low frequency with the ions held", "program": "The DFT code, with our own scripts for the figures over directions", "known_error": "The error of these figures isn't known, since our tests against measurement counted no such run."}, "notes": ["The response has local fields but no excitons, and keeps r²SCAN's own gap, which is about 0.7 eV on its k-mesh, though a mesh can miss the band edges.", "A direction in square brackets is a lattice vector's.", "If spin–orbit coupling, which this response leaves out, makes the real gap narrower than r²SCAN's is without it, the electrons' response is probably larger, and if it closes or inverts the gap these values don't hold.", "The remaining notes are on the crystal's structure and ground state.", "In an intermetallic compound, boride, carbide or silicide of a transition metal, the gap in r²SCAN can be too wide as well as too narrow.", "With spin–orbit coupling a gap in r²SCAN is usually too narrow, so it needn't be nearer the real one than the gap without."], "caution": "Some of these results are doubtful; see the notes after them.", "values": {"powder_d_pm_per_V": null, "largest_d_with_pump_and_harmonic_polarised_alike_pm_per_V": null}, "structure": {"cell": {"a": 4.758}, "sites": [["Os", "4a", 0.1264, 0.1264, 0.1264], ["Si", "4a", 0.4145, 0.4145, 0.4145]], "relaxed_in": "r²SCAN", "starting_structure": "a measured one from the Crystallography Open Database"}, "ground_state": {"method": "r²SCAN", "program": "dft", "energy_above_hull_meV_per_atom": 0, "magnetic_order": "none"}, "notes_on_the_results": {"notes": ["This run failed a check, so its figures are only in these notes, as calculated, and aren't given as values. In r²SCAN the least direct gap is only 0.67 eV, under our limit of 0.7 eV, below which a response of third order depends strongly on the gap, and may not be converged.", "d = χ⁽²⁾/2 in pm/V, with x, y and z along a, b and c: d₁₄ = +418, and symmetry gives the rest.", "Kurtz and Perry's root mean square over orientations, as for a powder, is 353 pm/V. With the pump and its harmonic polarised alike, d reaches 483 pm/V, along [111].", "The electrons' refractive index at low frequency is 4.583. Miller's ratio, the powder's d over the cube of the mean susceptibility of 20.0, is 0.044 pm/V. The run bounds its own numerical error at 0.35 pm/V in an entry of d."]}, "run_times": {"this_property": ["r²SCAN DFPT Raman tensors and χ⁽²⁾ with their ground state (8 atoms, 5×5×5 k-mesh, 11×11×11 k-mesh for the density and further k-points of its own for the field's response): 2.3 min on 16 vCPUs (Intel Xeon)."]}}